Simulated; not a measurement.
{"formula": "Sr3NiRh2O9", "space_group": "P-3m1", "property": "magnetocrystalline anisotropy and orbital moments", "method": {"name": "r²SCAN with spin–orbit coupling, by second variation with a local stand-in for r²SCAN's exchange–correlation kernel in the spins' response", "program": "dft", "known_error": "On 20 ferromagnetic metals in our tests, given their measured structures and orders, it had the measured easy direction for 15 and the anisotropy constant within a factor of two for 10, but another order can reverse its sign."}, "notes": ["The finest k-mesh has 2,304 points, with 107 empty bands and a smearing of 0.1 eV.", "An element's sites are numbered as they come in the structure.", "The remaining notes are on the crystal's structure and ground state.", "r²SCAN+U can choose the wrong magnetic order, or give one to a crystal that really has none."], "caution": "The crystal's structure or ground state is in some doubt; see the notes after the results.", "structure": {"cell": {"a": 5.543, "c": 6.809}, "sites": [["Sr", "1a", 0, 0, 0], ["Sr", "2d", "1/3", "2/3", 0.3421], ["Ni", "1b", 0, 0, 0.5], ["Rh", "2d", "1/3", "2/3", 0.8317], ["O", "3e", 0.5, 0, 0], ["O", "6i", 0.1701, 0.8299, 0.6715]], "relaxed_in": "r²SCAN+U (U = 2.4 eV on Ni)", "starting_structure": "a calculated one from the Alexandria database"}, "values": {"anisotropy_constant_MJ_per_m3": null}, "ground_state": {"method": "r²SCAN+U", "program": "dft", "energy_above_hull_meV_per_atom": 6, "magnetic_order": "ferromagnetic"}, "notes_on_the_results": {"notes": ["None of the figures below is given as a value, since it is an oxide or a halide that comes out as a metal, which is often false and then spoils the anisotropy.", "Spin–orbit coupling is added to the collinear state by second variation. In r²SCAN the spin moments within atomic spheres are Ni 1.65, Rh 0.98, O1 0.23, O2 0.17 μB. This calculation leaves out the U, so its moments and gap differ from the ground state's. The net spin moment gives μ₀M = 0.39 T. The magnetic atoms are taken to be those of Ni and Rh.", "The easy axis comes out as c. Spins at right angles to it, along a, cost 0.285 meV per magnetic atom more, so K = 0.76 MJ/m³, to within about 0.10 from the k-points and their smearing.", "Orbital moments within atomic spheres, in second variation, with the spins along c and then along a, and positive where parallel to the atom's spin: Ni 0.083 and 0.085; Rh 0.062 and 0.054; O1 0.008 and 0.008; O2 0.006 and 0.005 μB.", "The remaining notes are on the crystal's structure and ground state.", "The Rh ions lie on a symmetry axis and, by a rough count from the net moment, may have their d level partly filled, and no run started from a Jahn–Teller distortion that alternates from ion to ion. So r²SCAN+U could have missed a gap that needs such a distortion, or an order of the orbitals or charges.", "The crystal comes out as a metal with its U, which suits insulators: a U favours moments, and an order of charges or orbitals that would open a gap can be missed.", "The ground state leaves out spin–orbit coupling, which is strong on Rh, and can change or remove the moments, and with them the order and any gap."]}, "run_times": {"this_property": ["r²SCAN single point with force-theorem magnetic anisotropy, 2 runs (15 atoms, 288 k-points, spin-polarised): 53 s and 94 s (2,304-point k-mesh for the non-self-consistent bands) on 16 vCPUs (AMD EPYC).", "pymatgen, Ewald sums of magnetic dipoles: 1 s on 4 vCPUs (AMD EPYC).", "Together these used 39 vCPU-minutes."]}}